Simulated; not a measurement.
{"formula": "TaFeIrGa", "space_group": "F-43m", "property": "magnetic ground state among collinear orders", "method": {"name": "r²SCAN", "program": "dft", "known_error": "On metals of V to Ni other than oxides and halides in our tests, it told rightly whether a magnet has a net moment or is an antiferromagnet in 82 of 96, made strong magnets' net moments 14% too large on average, and gave moments to 13 of 22 that have no magnetic order. Its competing phases and elements may have used any of our builds. Put on one zero, their energies agreed within 0.13 meV per atom in nine of ten, but about one magnetic run in fifty ended in another state."}, "notes": ["The moments are spins alone, and a site's is that within a sphere whose radius is about 0.4 of its atom's shortest bond.", "The values with spin–orbit coupling rest on a further run, with no atom moved and the spins started along c. All the others leave it out.", "r²SCAN puts the magnetic metals Cr, Fe and Co too low in energy beside many of their compounds, so one that has been made can seem unstable, most of all where that element is among its competing phases.", "Plain r²SCAN's moments in the antiferromagnetic metals that we tested were about right where the measured ones are large, but 1 to 2 μB too high where those are about 2 μB or less. Plain r²SCAN also gives moments, small or large, to many metals that have no magnetic order."], "caution": "Some of these results are doubtful; see the notes after them.", "structure": {"cell": {"a": 6.121}, "sites": [["Ta", "4a", 0, 0, 0], ["Fe", "4c", 0.25, 0.25, 0.25], ["Ir", "4d", 0.75, 0.75, 0.75], ["Ga", "4b", 0.5, 0.5, 0.5]], "relaxed_in": "r²SCAN", "starting_structure": "a calculated one from the Open Quantum Materials Database"}, "values": {"magnetic_order": "antiferromagnetic", "kind_of_order_is_decided_in_this_method": true, "net_moment_μB_per_formula_unit": 0.0, "site_moments_μB": {"Fe": [2.09, -2.09], "Ir": [0.11, -0.11]}, "with_spin_orbit": {"sizes_of_spin_moments_μB": {"Fe": 2.1}}, "without_it_on_the_same_k_points": {"sizes_of_spin_moments_μB": {"Fe": 2.09}}, "list_of_orders": [{"order": "the ground state's order (spins opposed in 2/3 of the Fe–Fe pairs at 4.32 Å and none at 6.11 Å)", "energy_meV_per_magnetic_atom": -158}, {"order": "spins opposed in 2/3 of the Fe–Fe pairs at 4.32 Å and 1/3 at 6.11 Å", "energy_meV_per_magnetic_atom": -109}, {"order": "parallel spins (1.4 μB on Fe)", "energy_meV_per_magnetic_atom": 0}, {"order": "spins opposed in half of the Fe–Fe pairs at 4.32 Å and all at 6.11 Å", "energy_meV_per_magnetic_atom": 57}]}, "ground_state": {"method": "r²SCAN", "program": "dft", "energy_above_hull_meV_per_atom": 20}, "notes_on_the_results": {"notes": ["By their coarse meshes of k-points, the list's energies can be several meV off.", "Spins are opposed in 2/3 of the Fe–Fe pairs at 4.33 Å and in none at 6.12 Å. The spins form alternating (100) layers, 3.1 Å apart.", "This is the lowest state found from nine collinear starts. The list's distances and energies, per Fe, are from rougher runs with fewer k-points, on the structure relaxed from parallel spins. With the two compared states relaxed and with the full k-points, this state lies 160 meV per Fe below parallel spins. The list leaves out the state without moments, which lies at +550.", "In its magnetic order, a distortion strains the crystal by up to 0.9%, which is averaged out in the structure that is given."]}}